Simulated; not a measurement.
{"formula": "BiAl2Te4", "space_group": "P4/nnc", "property": "Bader charges", "method": {"name": "r²SCAN+rVV10, with Bader's analysis of the density", "program": "our DFT code", "known_error": "In our tests on over 100 crystals, our DFT code's and VASP's mean charges of an element differed by 0.01 e in the median, and by about 0.3 e at most, in perchlorates, where our DFT code's match a calculation with all the electrons."}, "notes": ["A Bader charge is not an oxidation state: in a salt it's usually smaller, and in an alloy it also counts how the atoms share the space.", "Our own script averages the atoms' charges, and gives any maximum of the density on a bond between two like atoms of a non-metal or metalloid to those atoms.", "The values leave out spin–orbit coupling.", "The remaining notes are on the crystal's structure and ground state.", "Without spin–orbit coupling, the gap in r²SCAN+rVV10 of a compound of Pb, Bi or Po can be far wider than the real one, as it is in PbTe and Bi₂Te₃.", "With spin–orbit coupling a gap in r²SCAN+rVV10 is usually too narrow, so it needn't be nearer the real one than the gap without."], "caution": "The crystal's structure or ground state is in some doubt; see the notes after the results.", "structure": {"origin_choice": 2, "cell": {"a": 8.326, "c": 13.479}, "sites": [["Bi", "4e", 0.25, 0.25, 0.1327], ["Al", "4c", 0.25, 0.75, 0.75], ["Al", "4d", 0.25, 0.75, 0], ["Te", "16k", 0.0706, 0.5853, 0.1254]], "relaxed_in": "r²SCAN+rVV10", "starting_structure": "a guess, made by putting other elements into another crystal's structure, and relaxing or resizing it with learned potentials"}, "values": {"mean_charges_e": {"Bi": 0.62, "Al": 1.98, "Te": -1.15}, "mean_basin_volumes_Å3": {"Bi": 32.6, "Al": 8.2, "Te": 45.4}}, "ground_state": {"method": "r²SCAN+rVV10", "program": "our DFT code", "energy_above_hull_meV_per_atom": 0, "magnetic_order": "none"}, "notes_on_the_results": {"notes": ["The remaining notes are on the crystal's structure and ground state.", "The ground state's band edges weren't searched for again with spin–orbit coupling, so its gap with that may be too wide."]}, "run_times": {"this_property": ["Our DFT code, r²SCAN+rVV10 single point with Bader charges (28 atoms, 75 k-points): 30 s on 16 vCPUs (AMD EPYC)."]}}